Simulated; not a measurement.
{"formula": "RhIr2Pt", "space_group": "P4mm", "property": "Bader charges", "method": {"name": "r²SCAN, with Bader's analysis of the density", "program": "our DFT code", "known_error": "In our tests on over 100 crystals, our DFT code's and VASP's mean charges of an element differed by 0.01 e in the median, and by about 0.3 e at most, in perchlorates, where our DFT code's match a calculation with all the electrons."}, "notes": ["Sites are numbered by element in the order of the structure's list, and are given only where an element's atoms differ by 0.05 e or more.", "A Bader charge is not an oxidation state: in a salt it's usually smaller, and in an alloy it also counts how the atoms share the space.", "Our own script averages the atoms' charges, and gives any maximum of the density on a bond between two like atoms of a non-metal or metalloid to those atoms.", "Electrons between the atoms, as in an electride, count as an atom's unless the density has a maximum there.", "The values leave out spin–orbit coupling."], "values": {"mean_charges_e": {"Rh": 0.12, "Ir": 0.03, "Pt": -0.19}, "charges_of_unlike_sites_e": {"Ir1": 0.06, "Ir2": 0.01}, "mean_basin_volumes_Å3": {"Rh": 13.4, "Ir": 14.3, "Pt": 15.5}}, "structure": {"cell": {"a": 2.722, "c": 7.75}, "sites": [["Rh", "1a", 0, 0, 0], ["Ir", "1a", 0, 0, 0.4818], ["Ir", "1b", 0.5, 0.5, 0.2423], ["Pt", "1b", 0.5, 0.5, 0.7406]], "relaxed_in": "r²SCAN", "starting_structure": "a calculated one from the Alexandria database"}, "ground_state": {"method": "r²SCAN", "program": "our DFT code", "energy_above_hull_meV_per_atom": 16, "magnetic_order": "none"}, "run_times": {"this_property": ["Our DFT code, r²SCAN single point with Bader charges (4 atoms, 3,468 k-points): 16 s on 4 vCPUs (AMD EPYC)."]}}